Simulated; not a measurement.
{"formula": "RbPa(BO3)2", "space_group": "C2/c", "property": "band gap", "method": {"name": "HSE06, without phonons or spin–orbit coupling, but for the values that name the coupling", "program": "dft", "known_error": "In our three tests on gaps that end in an empty f level, HSE06 without spin–orbit coupling lay 0 to 1.1 eV above the measured optical gap."}, "notes": ["The change that spin–orbit coupling makes to the gap is from HSE06 made self-consistent with it.", "Coordinates of k are in the reciprocal axes of the conventional cell.", "The remaining notes are on the crystal's structure and ground state.", "Few compounds of Pa have been made, so a missing competing phase is likelier than usual."], "values": {"band_gap_eV": 5.16, "gap_type": "indirect, but nearly direct", "valence_top_at": "Γ", "conduction_bottom_at": "zone-boundary point k = (0, 1, 0)", "least_direct_gap_eV": 5.18, "least_direct_gap_at": "Γ", "band_gap_with_spin_orbit_eV": 4.97, "gap_type_with_spin_orbit": "direct, or nearly so", "least_direct_gap_with_spin_orbit_eV": 4.97}, "structure": {"cell": {"a": 8.892, "b": 10.008, "c": 7.137, "beta": 106.9}, "sites": [["Rb", "4e", 0, 0.1019, 0.25], ["Pa", "4e", 0, 0.6752, 0.25], ["B", "8f", 0.205, 0.396, 0.2043], ["O", "8f", 0.0943, 0.325, 0.0648], ["O", "8f", 0.1528, 0.1615, 0.7032], ["O", "8f", 0.1754, 0.4751, 0.7487]], "relaxed_in": "r²SCAN", "starting_structure": "a calculated one from the Alexandria database"}, "ground_state": {"method": "r²SCAN", "program": "dft", "energy_above_hull_meV_per_atom": 29, "band_gap_eV": 3.52, "band_gap_with_spin_orbit_eV": 3.35, "magnetic_order": "none"}, "run_times": {"this_property": ["HSE06 single point with band energies, 2 runs (20 atoms): 55 s (12 k-points, bands at 1 k-point) and 97 s (18 k-points, bands at 5 k-points) on 16 vCPUs (Intel Xeon).", "HSE06+SOC single point with band energies (20 atoms, 12 k-points, bands at 1 k-point): 3.2 min on 16 vCPUs (Intel Xeon).", "Together these used 91 vCPU-minutes."]}}